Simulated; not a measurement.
{"formula": "Bi10O12(SeO4)3", "space_group": "C2", "property": "point defect", "of": {"defect": "Zr on Bi's site", "site": ["Bi", "4c", 0.077, 0.4985, 0.5877]}, "method": {"name": "r²SCAN supercell at one k-point, searched from several starting structures in PBEsol, corrected for its size, and set against HSE06's band edges", "program": "VASP 6.6.1, with our DFT code for the band edges and the permittivity, and pydefect 0.10.1 for the correction"}, "notes": ["Only the nearest neighbours are listed, so longer bonds may be left out. In such a compound of Bi, HSE06's gap may be too wide as well as too narrow, and the levels' depths err with it. The edges' error also passes into the formation energies of charged states, and of those with a shallow or localised carrier.", "The remaining notes are on the crystal's structure and ground state.", "With spin–orbit coupling a gap in r²SCAN is usually too narrow, so it needn't be nearer the real one than the gap without."], "caution": "Some of these results are doubtful; see the notes after them.", "structure": {"cell": {"a": 23.791, "b": 5.706, "c": 8.502, "beta": 97}, "sites": [["Bi", "4c", 0.0347, 0, 0.3156], ["Bi", "4c", 0.077, 0.4985, 0.5877], ["Bi", "4c", 0.1463, 0.4959, 0.2398], ["Bi", "4c", 0.1933, 0.9236, 0.5443], ["Bi", "4c", 0.2412, 0.4961, 0.8152], ["Se", "2a", 0, 0.4875, 0], ["Se", "4c", 0.1304, 0.9728, 0.9177], ["O", "2b", 0, 0.2064, 0.5], ["O", "2b", 0, 0.7231, 0.5], ["O", "4c", 0.0201, 0.3278, 0.8553], ["O", "4c", 0.0526, 0.6543, 0.079], ["O", "4c", 0.0798, 0.9031, 0.7759], ["O", "4c", 0.1007, 0.274, 0.3942], ["O", "4c", 0.1077, 0.7578, 0.4154], ["O", "4c", 0.1127, 0.0972, 0.0794], ["O", "4c", 0.1686, 0.7366, 0.9735], ["O", "4c", 0.1739, 0.1518, 0.8371], ["O", "4c", 0.1771, 0.5726, 0.6336], ["O", "4c", 0.2207, 0.7593, 0.3395], ["O", "4c", 0.2235, 0.2758, 0.3129]], "relaxed_in": "r²SCAN", "starting_structure": "a guess, made by putting other elements into another crystal's structure, and relaxing or resizing it with learned potentials"}, "values": {"host_band_gap_eV": 3.91, "stable_charges": [1, -1], "transition_levels": [{"charges": "+1/-1", "above_valence_band_eV": 2.03, "below_conduction_band_eV": 1.88}], "formation_energy_with_fermi_level_at_valence_band_top_eV": {"+1": -0.76, "0": 1.87, "-1": 3.29}, "formation_energy_with_fermi_level_in_mid_gap_eV": 1.19, "growth_for_these_energies": {"chemical_potentials_from_elements_at_0_K_eV": {"Zr": -9.99, "Bi": -2.31}, "in_equilibrium_with": ["solid Bi₁₄O₂₀(SeO₄) (structure by analogy)", "solid ZrO₂ from the Materials Project", "solid Bi₂O₂(SeO₃) from the Materials Project"]}}, "ground_state": {"method": "r²SCAN", "program": "our DFT code", "energy_above_hull_meV_per_atom": 0, "magnetic_order": "none"}, "notes_on_the_results": {"notes": ["Charges from +1 to −1 were calculated, in a supercell of 74 atoms whose images lie 10.2 Å apart. There, at one mean-value k-point, away from Γ, VASP relaxed 13 defect structures with PBEsol, and then, with r²SCAN, the best at each charge that the defect held. A relaxation stops, often at its first step in the second functional, once it is predicted to gain under 4 meV more in the first or 8 meV in the second, and that gain is counted. One that runs out of steps may have up to 50 meV left. The size correction (after Kumagai and Oba) uses a static permittivity of 20 to 44 by axis. Of three sites it is on the one that is lowest at a charge of +1, by 0.40 and 0.53 eV in PBEsol. Its other charges were started only there, and on another site its levels may differ. Of the five sites that Bi has, only three were calculated.", "Aligned by the mean electrostatic potential, HSE06's valence-band top lies 0.51 eV below r²SCAN's, and its conduction-band bottom 0.29 eV above r²SCAN's, whose gap is 3.10 eV with the supercell's settings. These values leave out spin–orbit coupling, which narrows the ground state's gap by 0.28 eV. Unless it is said below, a deep level stays put while those edges move, so its depth changes by that edge's shift.", "The level (+1/−1) takes more than one electron at once (negative U), and there the charge 0 lies 0.60 eV higher.", "At a charge of +1, it has 6 O at 2.06 to 2.25 Å, where Bi had 5 O at 2.21 to 2.52 Å, and 2 O atoms have moved 1.1 to 1.2 Å towards the defect's site. At a charge of −1, it has 7 O at 2.01 to 2.32 Å, where Bi had 5 O at 2.21 to 2.52 Å, and lies 0.3 Å off the site, and 3 O atoms have moved 1.1 Å off their sites.", "By these energies the crystal can't form from O₂ at 1000 K and 1 bar (−1.10 eV for O), so the growth that needs the least of that gas is taken, whether or not it is the best.", "At a charge of −1 at least one starting structure didn't settle, or rearranged the whole cell, and is left out. Where Zr has a partly filled d or f shell, its levels are less sure, since r²SCAN misplaces such a shell.", "With the Fermi level less than 0.76 eV above the valence-band top, or less than 0.61 eV below the conduction-band bottom, its energy is below zero, so it would form until it had pushed the Fermi level back.", "The remaining notes are on the crystal's structure and ground state.", "The ground state's band edges weren't searched for again with spin–orbit coupling, so its gap with that may be too wide.", "Without spin–orbit coupling, a wide gap in r²SCAN of an oxide of Bi is typically within about 10% of the measured edge of absorption."], "on_the_method": {"known_error": "Twenty donors' levels were 0.15 eV from measured ones on average, but the seven deeper than 0.1 eV were 0.4 off and the worst 1.4; formation energies were 0.5 eV off for Schottky and Frenkel pairs, nearly all in halides, and a like calculation of neutral oxygen vacancies was 0.8 eV off."}}, "run_times": {"this_property": ["Our DFT code, r²SCAN single point, 2 runs (37 atoms): 15 s (25 k-points) and 37 s (80 k-points) on 16 vCPUs (AMD EPYC).", "Our DFT code, HSE06 single point with band energies (37 atoms, 15 k-points, bands at 6 k-points): 19 min on 16 vCPUs (Intel Xeon).", "Our DFT code, r²SCAN single point with band energies (37 atoms, 36 k-points, bands at 4 k-points): 30 s on 16 vCPUs (Intel Xeon).", "Our DFT code, r²SCAN DFPT Γ-point phonons, permittivity and Born charges with their ground state (37 atoms, 25 k-points, further k-points of its own for the field's response): 4.6 min on 16 vCPUs (AMD EPYC).", "Our DFT code, r²SCAN DFPT Γ-point phonons with their ground state (37 atoms, 80 k-points): 14 min on 16 vCPUs (AMD EPYC).", "pydefect, finite-size charge corrections, 12 runs: 2 to 3 s each on 4 vCPUs (Intel Xeon), summing to 25 s.", "Its runs, timed or not, include those on the perfect crystal, and any on an element, but not those behind its hull of competing phases."]}}